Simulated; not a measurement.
{"formula": "PtAs2", "space_group": "Pa-3", "property": "lattice thermal conductivity", "of": {"temperature_K": 600}, "method": {"name": "the phonons' Boltzmann equation with three-phonon, four-phonon and isotope scattering, and wave-like tunnelling between branches, on forces from r²SCAN", "program": "The DFT code, phono3py 4.13 and FourPhonon 1.3, with our own scripts for the force constants", "known_error": "In our test of r²SCAN near 300 K on 44 crystals that are bonded in three dimensions, it lay typically 13% above single crystals' measured values and 50% above polycrystals', and one in ten was off by a factor of 2."}, "notes": ["The conductivity is a mean over directions, for the perfect lattice as it is at 0 K, whether or not that survives to this temperature.", "The force constants were fitted to the forces in 62 randomly displaced supercells, with Born charges found by perturbation theory with r²SCAN.", "The strongest bonds set the cubic forces' share, which says little of a loosely held atom.", "The carriers' medians are weighted by the heat that each mode carries, and that of the free path needn't be the product of the other two. These medians follow whichever modes still carry the heat, so more scattering can raise them.", "Branches are counted from the lowest at each wavevector.", "The phonons' mesh has 729 wavevectors, and a listed mode's share of the heat is that of all its equivalent wavevectors together. The modes nearest Γ also stand for the longer waves that the mesh misses, so their shares, and those of the lowest frequencies, depend on the mesh.", "Tunnelling between branches is in the conductivity, and is left out of the shares of the heat and of the medians.", "The grains' walls are taken to scatter every phonon.", "Wavevectors q are in the reciprocal axes of the conventional cell.", "The values leave out spin–orbit coupling."], "caution": "The crystal's structure or ground state is in some doubt; see the notes after the results.", "structure": {"cell": {"a": 6.009}, "sites": [["Pt", "4a", 0, 0, 0], ["As", "8c", 0.384, 0.384, 0.384]], "relaxed_in": "r²SCAN", "starting_structure": "a measured one from the Crystallography Open Database"}, "values": {"conductivity_W_per_m_K": 13, "isotopically_pure_conductivity_W_per_m_K": 13, "conductivity_in_100_nm_grains_W_per_m_K": 7.2, "frequency_below_which_heat_is_carried_in_100_nm_grains_cm-1": {"50%": 82, "90%": 155}, "percent_of_heat_by_the_lowest_three_branches_in_100_nm_grains": 66, "lattice_thermal_diffusivity_mm2_per_s": 5.8, "isochoric_heat_capacity_MJ_per_m3_K": 2.25, "heat_carriers": {"median_free_path_nm": 85, "median_speed_km_per_s": 2.7, "median_lifetime_ps": 27, "percent_of_heat_capacity_that_carries_half_the_heat": 1.5}, "frequency_below_which_heat_is_carried_cm-1": {"50%": 65, "90%": 126}, "percent_of_heat_by_frequency_cm-1": {"0 to 20": 5, "20 to 40": 17, "40 to 60": 22, "60 to 80": 21, "80 to 100": 16, "100 to 120": 7, "120 to 140": 5, "140 to 160": 3, "over 160": 5}, "percent_of_heat_by_branch": {"1": 32, "2": 23, "3": 25, "4": 4, "5": 3, "6": 1, "7 to 36": 13}, "modes_that_carry_the_most_heat": [{"branch": 3, "at": "q = (1/9, 0, 0)", "equivalent_wavevectors": 6, "frequency_cm-1": 34, "speed_km_per_s": 5.4, "lifetime_ps": 84, "percent_of_heat": 5.5}, {"branch": 3, "at": "q = (1/9, 1/9, 0)", "equivalent_wavevectors": 12, "frequency_cm-1": 44, "speed_km_per_s": 4.9, "lifetime_ps": 45, "percent_of_heat": 4.1}, {"branch": 3, "at": "q = (1/9, 1/9, 1/9)", "equivalent_wavevectors": 8, "frequency_cm-1": 52, "speed_km_per_s": 4.7, "lifetime_ps": 62, "percent_of_heat": 3.1}, {"branch": 1, "at": "q = (1/9, 1/9, 0)", "equivalent_wavevectors": 12, "frequency_cm-1": 24, "speed_km_per_s": 2.8, "lifetime_ps": 95, "percent_of_heat": 2.8}, {"branch": 2, "at": "q = (1/9, 0, 0)", "equivalent_wavevectors": 6, "frequency_cm-1": 17, "speed_km_per_s": 2.8, "lifetime_ps": 150, "percent_of_heat": 2.6}, {"branch": 2, "at": "q = (1/9, 1/9, 0)", "equivalent_wavevectors": 12, "frequency_cm-1": 31, "speed_km_per_s": 3.4, "lifetime_ps": 55, "percent_of_heat": 2.4}, {"branch": 3, "at": "q = (2/9, 1/9, 1/9)", "equivalent_wavevectors": 24, "frequency_cm-1": 74, "speed_km_per_s": 4.4, "lifetime_ps": 20, "percent_of_heat": 2.3}, {"branch": 1, "at": "q = (1/9, 0, 0)", "equivalent_wavevectors": 6, "frequency_cm-1": 17, "speed_km_per_s": 2.7, "lifetime_ps": 130, "percent_of_heat": 2.2}], "heat_capacity_weighted_anharmonic_linewidth_percent_of_frequency": 0.53, "cubic_forces_at_classical_thermal_displacements_percent_of_harmonic": 16, "four_phonon_percent_of_heat_carrying_phonons_scattering": 5, "tunnelling_percent_of_conductivity": 1}, "ground_state": {"method": "r²SCAN", "program": "dft", "energy_above_hull_meV_per_atom": 0, "magnetic_order": "none"}, "notes_on_the_results": {"notes": ["The conductivity would be 6% higher without four-phonon scattering, and unchanged in the relaxation-time approximation.", "Our own correction for the longest sound waves, which phono3py's mesh samples poorly, gives 10% of the conductivity.", "By the fitted force constants, the lowest optical mode at Γ is 106 cm⁻¹, with 56% of its kinetic energy on Pt and 44% on As; and the lowest mode of the waves that double the cell, at X, is 72 cm⁻¹, moving the atoms mostly across the wavevector, with 58% of its kinetic energy on Pt and 42% on As.", "A separate calculation of its harmonic spectrum, by frozen waves, found no imaginary mode at its own wavevectors.", "The remaining notes are on the crystal's structure and ground state.", "In r²SCAN, a gap as narrow as this crystal's is often half the real one, or less."]}, "run_times": {"this_property": ["Drawing of randomly displaced supercells: 1 s on 4 vCPUs (Intel Xeon).", "r²SCAN single point, 11 runs: from 3 s (36 atoms, 3×3×3 k-mesh) to 4 s (60 atoms, 24 k-points) on one H100 GPU, summing to 40 s.", "r²SCAN single point, 26 runs: from 18 s (36 atoms, 24 k-points) to 83 s (60 atoms, 18 k-points) on 16 vCPUs, summing to 19 min.", "r²SCAN single point, 29 runs: from 37 s (36 atoms, 24 k-points) to 5.5 min (60 atoms, 24 k-points) on 4 vCPUs, summing to 65 min.", "r²SCAN DFPT permittivity and Born charges with their ground state (12 atoms, 5×5×5 k-mesh, further k-points of its own for the field's response): 91 s on 4 vCPUs (Intel Xeon 6975P-C).", "phono3py and FourPhonon, phonon Boltzmann transport with three-phonon scattering and randomly sampled four-phonon processes, after a fit of force constants to given forces (12 atoms, 729 three-phonon q-points): 76 s on 16 vCPUs (AMD EPYC).", "Together these used 9.7 vCPU-hours and 40 s of an H100."]}}